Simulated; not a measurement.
{"formula": "ZrTa2Co9", "space_group": "R-3m", "property": "Bader charges", "method": {"name": "r²SCAN, with Bader's analysis of the density", "program": "our DFT code", "known_error": "In our tests on over 100 crystals, our DFT code's and VASP's mean charges of an element differed by 0.01 e in the median, and by about 0.3 e at most, in perchlorates, where our DFT code's match a calculation with all the electrons."}, "notes": ["A Bader charge is not an oxidation state: in a salt it's usually smaller, and in an alloy it also counts how the atoms share the space.", "Our own script averages the atoms' charges, and gives any maximum of the density on a bond between two like atoms of a non-metal or metalloid to those atoms.", "Electrons between the atoms, as in an electride, count as an atom's unless the density has a maximum there.", "The values leave out spin–orbit coupling.", "The remaining notes are on the crystal's structure and ground state.", "r²SCAN puts the magnetic metals Cr, Fe and Co too low in energy beside many of their compounds, so one that has been made can seem unstable, most of all where that element is among its competing phases.", "r²SCAN can give a metal moments that are too large, or that the real one lacks, and can choose the wrong order."], "structure": {"cell": {"a": 4.757, "c": 23.43}, "sites": [["Zr", "3a", 0, 0, 0], ["Ta", "6c", 0, 0, 0.1429], ["Co", "3b", 0, 0, 0.5], ["Co", "6c", 0, 0, 0.3342], ["Co", "18h", 0.1651, 0.8349, 0.2488]], "relaxed_in": "r²SCAN", "starting_structure": "a calculated one from the Alexandria database"}, "values": {"mean_charges_e": {"Zr": 1.65, "Ta": 0.97, "Co": -0.4}, "mean_basin_volumes_Å3": {"Zr": 13.4, "Ta": 14.7, "Co": 12.2}}, "ground_state": {"method": "r²SCAN", "program": "our DFT code", "energy_above_hull_meV_per_atom": 57, "magnetic_order": "ferromagnetic"}, "run_times": {"this_property": ["Our DFT code, r²SCAN single point with Bader charges (12 atoms, 784 k-points, spin-polarised): 47 s on 16 vCPUs (AMD EPYC)."]}}